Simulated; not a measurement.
{"formula": "FeCo2Ge2", "space_group": "Pmma", "property": "pair of antisites", "of": {"defect": "Co and Fe on each other's sites", "charge": 0}, "method": {"name": "r²SCAN supercell, relaxed in a fixed cell", "program": "dft", "known_error": "It wasn't checked against measurement; in our tests larger cells changed it by up to 0.52 eV, and may change it by more where the two atoms aren't neighbours or leave their sites."}, "notes": ["Two nearby atoms of unlike elements, from among Co, Fe and Ge, were exchanged in a ferromagnetic supercell of 80 atoms that repeats every 10.1 Å, and all atoms were relaxed in the fixed cell.", "An element's sites are numbered in the order in which the structure lists them.", "The remaining notes are on the crystal's structure and ground state.", "r²SCAN puts the magnetic metals Cr, Fe and Co too low in energy beside many of their compounds, so one that has been made can seem unstable, most of all where that element is among its competing phases.", "r²SCAN can give a metal moments that are too large, or that the real one lacks, and can choose the wrong order."], "caution": "The crystal's structure or ground state is in some doubt; see the notes after the results.", "values": {"energy_to_exchange_two_nearby_atoms_eV": 0.09}, "structure": {"cell": {"a": 4.974, "b": 3.788, "c": 6.719}, "sites": [["Fe", "2a", 0, 0, 0], ["Co", "2d", 0, 0.5, 0.5], ["Co", "2f", 0.25, 0.5, 0.165], ["Ge", "2e", 0.25, 0, 0.3828], ["Ge", "2f", 0.25, 0.5, 0.8044]], "relaxed_in": "r²SCAN", "starting_structure": "a calculated one from the Alexandria database"}, "ground_state": {"method": "r²SCAN", "program": "dft", "energy_above_hull_meV_per_atom": 110, "magnetic_order": "ferromagnetic", "kind_of_order_is_decided_in_this_method": false}, "notes_on_the_results": {"notes": ["The cheapest pair that stays exchanged is Co2–Fe (2.52 Å), whose exchange takes 0.09 eV.", "The mean distance to the atoms that were nearest to each site goes from 2.49 to 2.51 Å with Fe on Co2's site (3 Fe, 3 Co and 5 Ge, which end at 2.40 to 2.64 Å) and from 2.55 to 2.56 Å with Co on Fe's site (3 Fe, 3 Co and 4 Ge).", "The exchanged atoms' moments: Fe +2.4 μB, against +2.8 on its own site; Co +1.7 μB, against +1.0 on its own site. Each is counted in a sphere whose size follows the atom's shortest bond, so part of a change can come from that. It changes the crystal's net moment by +0.60 μB.", "The swap is set against the supercell relaxed without it, which lies 0.15 eV under the undistorted crystal. A learned potential (PET-OMat) gave DFT its first guesses, and found no other low minimum by pushing the atoms around this pair, leaving aside any in which it goes back. Also relaxed: Co1–Fe (3.86 Å), 0.30 eV higher; Co1–Ge1 (4.26 Å), 3.18 eV higher. Part of that comparison is only on the relaxation's coarser k-points. Co1–Ge1 (2.40 Å) doesn't count, since on relaxing one of the two atoms goes back to its own site. Further pairs were relaxed only with that potential, which puts Fe–Ge2 (2.62 Å), Fe–Ge1 (2.86 Å), Co2–Ge2 (2.50 Å) and 3 more higher, though it can misrank them.", "The remaining notes are on the crystal's structure and ground state.", "The magnetic order is undecided, since the lowest states are too close to rank with confidence."]}, "run_times": {"this_property": ["The learned potential PET-OMat, relaxations of a supercell with an antisite pair, 2 runs (80 atoms): 38 s (1 defect position) and 63 s (9 defect positions) on 16 vCPUs (AMD EPYC).", "r²SCAN relaxation in a fixed cell, 6 runs (80 atoms, 16 k-points, spin-polarised): from 6.0 min (6 steps) to 31 min (20 steps) on 16 vCPUs (Intel Xeon), summing to 77 min.", "r²SCAN single point, 7 runs (spin-polarised): from 29 s (10 atoms, 1,152 k-points) to 11 min (80 atoms, 16 k-points) on 16 vCPUs (Intel Xeon), summing to 45 min.", "r²SCAN single point (10 atoms, 128 k-points, spin-polarised): 19 s on 4 vCPUs (Intel Xeon).", "r²SCAN single point, 4 runs (80 atoms, 144 k-points, spin-polarised): 14 to 17 min each on 32 vCPUs (Intel Xeon), summing to 61 min.", "Together these used 66 vCPU-hours.", "Its runs, timed or not, include those on the perfect crystal."]}}